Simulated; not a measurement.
{"formula": "C10H8FeN4O2", "space_group": "P-1", "property": "effective masses", "method": {"name": "r²SCAN+rVV10 without spin–orbit coupling or phonons, as the bare bands' conductivity masses, averaged over each edge's carriers at 300 K", "program": "The DFT code and BoltzTraP2 26.3.1"}, "notes": ["A carrier's mass is the harmonic mean over directions.", "The distance to the next band is the least at one k-point, among the states within 0.1 eV of the edge.", "A density-of-states mass gives the effective density of states at 300 K, and can lie under the conductivity mass where a band isn't parabolic.", "Values are capped at 50 mₑ. A heavier mass is only rough, and the interpolation's noise can make it far too light.", "Coordinates of k are in the reciprocal axes of the conventional cell."], "caution": "Some of these results are doubtful; see the notes after them.", "structure": {"cell": {"a": 7.347, "b": 8.756, "c": 8.924, "alpha": 78.34, "beta": 72.61, "gamma": 69.87}, "sites": [["Fe", "2i", 0.0328, 0.1914, 0.2065], ["C", "2i", 0.0739, 0.3183, 0.8677], ["C", "2i", 0.1632, 0.3146, 0.7077], ["C", "2i", 0.1987, 0.8408, 0.3185], ["C", "2i", 0.2589, 0.0485, 0.9228], ["C", "2i", 0.2911, 0.9146, 0.0482], ["C", "2i", 0.3093, 0.1725, 0.6552], ["C", "2i", 0.3247, 0.6826, 0.3031], ["C", "2i", 0.3577, 0.0379, 0.764], ["C", "2i", 0.4204, 0.7574, 0.0243], ["C", "2i", 0.438, 0.6405, 0.1535], ["O", "2i", 0.2111, 0.36, 0.326], ["O", "2i", 0.3746, 0.6999, 0.6469], ["N", "2i", 0.1214, 0.1888, 0.9742], ["N", "2i", 0.1466, 0.2828, 0.2707], ["N", "2i", 0.182, 0.9555, 0.1942], ["N", "2i", 0.2066, 0.7581, 0.7184], ["H", "2i", -0.0379, 0.4273, 0.9141], ["H", "2i", 0.1085, 0.8788, 0.4332], ["H", "2i", 0.1188, 0.4215, 0.6261], ["H", "2i", 0.335, 0.5943, 0.4066], ["H", "2i", 0.3843, 0.1692, 0.531], ["H", "2i", 0.4703, 0.9255, 0.7271], ["H", "2i", 0.5056, 0.7281, 0.9064], ["H", "2i", 0.4609, 0.4823, 0.8606]], "relaxed_in": "r²SCAN+rVV10", "starting_structure": "a measured one from the Crystallography Open Database"}, "values": {"electron_mass_mₑ": 8.9, "electron_masses_by_direction_mₑ": {"at 18° from b": 5.8, "at 17° from the normal to the ab plane": 8.2, "at 17° from the normal to the bc plane": 24}, "electron_density_of_states_mass_mₑ": 7.5, "effective_density_of_conduction_states_at_300_K_per_cm3": 5.1e+20, "conduction_bottom_at": "zone-boundary point k = (0, 0.5, 0.5)", "distance_to_the_next_conduction_band_eV": 0.01, "hole_mass_mₑ": 40, "hole_masses_by_direction_mₑ": {"at 10° from a": 19, "at 17° from the normal to the ab plane": "over 50", "at 19° from the normal to the ac plane": "over 50"}, "hole_density_of_states_mass_mₑ": 18, "effective_density_of_valence_states_at_300_K_per_cm3": 1.9e+21, "valence_top_at": "zone-boundary point k = (0.5, 0, 0.5)", "distance_to_the_next_valence_band_eV": 0.0}, "ground_state": {"method": "r²SCAN+rVV10", "program": "dft", "energy_above_hull_meV_per_atom": 350, "magnetic_order": "none"}, "notes_on_the_results": {"notes": ["Holes, whose edge lies at the zone-boundary point k = (0.5, 0, 0.5): 19.3 mₑ at 10° from a, 53 at 17° from the normal to the ab plane and 210 at 19° from the normal to the ac plane, with a harmonic mean of 39.9. Their density-of-states mass, with all bands and valleys, is 18.1 mₑ. At the edge's own wavevector, the next band lies 0.07 eV lower. Among the states within 0.1 eV of the edge, that vertical distance falls to zero.", "HSE06 puts the valence top near k = (0.5, 0.33, 0), so the holes' masses may differ from these.", "The gap of these bands, 1.45 eV, is well under HSE06's with spin–orbit coupling, 2.58, so their edges may be other states than the real ones, or have other shapes.", "The remaining notes are on the crystal's structure and ground state.", "Its volume ends 7% smaller than in the measured structure from which it began. The calculation leaves out thermal and zero-point expansion.", "In our tests on crystals of molecules, so narrow a gap in r²SCAN+rVV10 was typically 40 to 50% narrower than HSE06's."], "on_the_method": {"known_error": "We have no test on crystals of molecules or on bands as narrow as its electrons' and holes', whose masses depend strongly on the functional, and whose real carriers often hop as small polarons."}}, "run_times": {"this_property": ["r²SCAN+rVV10 single point with band energies, 5 runs (50 atoms, 3×3×3 k-mesh): from 9 s (bands at 1 k-point) to 65 s (bands at 320 k-points) on 16 vCPUs, summing to 2.4 min.", "BoltzTraP2, band interpolation and Boltzmann transport (50 atoms, 6 bands, 324 irreducible k-points): 3 s on 4 vCPUs (Intel Xeon).", "Together these used 39 vCPU-minutes."]}}